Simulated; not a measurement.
{"material": "amorphous SiO₂/largely crystalline HfO₂ with an oxide layer of Ce", "family": "dipole layers between amorphous silica and largely crystalline hafnia", "design": {"dopant": "Ce", "codopant": null, "share": 50}, "added_cations_1e14_per_cm2": {"Ce": 7.26}, "method": "Learned potentials made this structure. NEP89 quenched the two films, and PET-MAD relaxed them, and then, with every mass set to 25 u, melted the middle of the stack at 5000 K, held it at 3200 K for 4.5 ps, cooled it to 1400 K in 9 ps and then to 100 K, and relaxed it. r²SCAN at 500 eV (PAW, Γ point, dipole correction) then relaxed it for up to 12 steps, towards 0.12 eV/Å. Atoms tagged 0 stayed where the potentials put them, and those tagged 2 moved as one body. The undoped stacks' and crystalline oxides' values were calculated beforehand in the DFT code, with the same PAW files. A threshold shift is the vacuum step of a blank, which is the same stack with a layer of HfO₂, less this stack's.", "check_against_measurements": "This method missed its check: for six elements, differences between mean shifts were 0.32 V off, where 0.25 was allowed and predicting no change gives 0.44. That supports a large change's direction, and not its size. The other quantities are unchecked. No measured shift was compared for Ce.", "limits": "There is no silicon channel, gate metal or fixed charge, and the layer was put at the interface by hand. The potentials have no explicit long-range electrostatics. PET-MAD's energies favour large dipoles more than r²SCAN's do, so it probably exaggerates differences between layers. The slab's free faces can set its gap. The melt's height is fixed by an assumed volume for each oxide, which the added thickness mostly repeats.", "note": "This is one small glass. Its step scatters from glass to glass by 0.6 to 1.2 V, depending on the layer, so only the mean of many is a prediction. A state's shares are as the DFT code divides it among the atoms, and another division would give other shares.", "zero_of_the_shifts": "The blank only adds HfO₂ to HfO₂, which should shift nothing, yet its vacuum step lies 0.26 ± 0.05 V from that of the stack with no layer, for an unknown cause. So the zero of these shifts is unsure by about that much, and those from the blank were mostly more negative than the measured ones.", "threshold_shift_of_all_cells_V": {"mean": -0.481, "standard_error": 0.057, "cells": 124, "mean_from_the_stack_with_no_layer": -0.22}, "left_out_of_the_mean_because": "the gap was under 0.2 eV", "r2SCAN": {"vacuum_step_hafnia_less_silica_eV": -0.222, "slab_gap_eV": 0.044, "highest_filled_state_shares": {"O": 0.91, "Si": 0.0, "Hf": 0.03, "Ce": 0.06}, "lowest_empty_state_shares": {"O": 0.03, "Si": 0.0, "Hf": 0.0, "Ce": 0.97}, "threshold_shift_V": -1.337, "largest_force_left_eV_per_angstrom": 0.07, "dopants": {"Ce": {"effective_coordination_number": 5.61, "oxygen_bond_angstrom": 2.26, "share_of_its_oxygens_on_Si": 0.44, "share_of_its_oxygens_on_Hf": 0.44}}, "Si_O_Si_bridges": 42, "oxygens_on_one_Si": 13, "O_O_bonds": 0}, "structure_from_the_learned_potentials": {"cell_angstrom": [10.5, 10.5, 29.0], "elements": "O O Si O O O O Si Si O O Si O O O Si O O Si Si Si O O Si O O O Si O O Si Si O O O O O Si Si O O O Si Si O O Si O O Si O O O O O O O O O Si O Si Si O O O O Si Si O O Si O Hf O Hf O Hf Hf O O Hf Hf O O O O Hf O O O O O O O Hf O Hf O Hf O Hf O O Hf O O Hf O O O Hf O Hf O O O O O Hf O O O Hf O O O O Hf Hf O Hf Hf Hf O O O Hf O O O O O Hf O O Ce O O O O Ce O O O Ce O Ce O Ce Ce Ce O O O O O Ce", "tags": "011101000101001110010010000011001100010010101110111010100001101011110111112211121121222211222112111112122111222222221111121112121221121222211222111111111111111111111111", "positions_angstrom": [[2.293, 9.936, 7.151], [8.053, 0.896, 9.454], [6.324, 8.702, 11.465], [2.424, 5.386, 11.266], [10.026, 10.475, 7.356], [0.189, 9.846, 12.016], [7.614, 9.796, 6.047], [3.198, 8.731, 6.556], [0.568, 2.601, 8.624], [2.515, 1.822, 16.369], [9.346, 1.275, 5.259], [1.378, 9.454, 11.001], [1.461, 1.271, 8.632], [9.196, 4.045, 5.391], [6.791, 3.937, 16.145], [6.201, 6.317, 9.766], [4.339, 6.062, 12.992], [6.15, 9.936, 8.203], [1.002, 10.329, 8.05], [10.179, 6.194, 14.046], [3.392, 6.002, 7.433], [3.493, 7.612, 7.709], [0.167, 6.161, 12.474], [0.441, 7.893, 5.756], [5.853, 1.203, 6.241], [0.282, 7.858, 7.398], [1.754, 5.787, 7.499], [6.083, 5.442, 6.698], [6.947, 5.126, 10.579], [6.79, 10.118, 10.908], [0.398, 6.431, 8.208], [9.341, 2.633, 6.18], [6.65, 4.04, 13.215], [4.769, 3.987, 11.329], [2.081, 8.043, 5.484], [0.166, 2.857, 7.082], [4.703, 9.292, 6.075], [4.025, 5.529, 11.532], [6.062, 10.117, 6.586], [10.09, 9.16, 5.175], [4.667, 6.368, 10.309], [6.029, 2.026, 8.702], [2.173, 6.159, 16.123], [9.2, 10.286, 5.951], [0.905, 9.474, 9.443], [1.675, 3.569, 9.272], [4.198, 10.443, 11.602], [9.614, 5.577, 7.612], [9.677, 1.715, 11.646], [6.487, 3.967, 11.632], [9.705, 2.83, 9.454], [6.267, 6.156, 8.141], [9.691, 6.603, 17.158], [4.55, 5.86, 6.232], [7.362, 2.717, 11.088], [10.116, 6.56, 5.244], [7.469, 5.895, 5.925], [5.995, 3.833, 6.702], [8.076, 2.392, 7.16], [6.417, 0.479, 9.52], [1.335, 9.602, 18.161], [9.087, 5.544, 6.036], [8.68, 2.019, 10.41], [3.85, 4.76, 8.402], [4.532, 0.306, 13.117], [1.821, 7.941, 11.4], [6.86, 7.667, 10.332], [1.181, 6.455, 11.26], [6.465, 2.39, 7.184], [9.176, 7.433, 14.428], [0.421, 6.429, 9.807], [10.087, 0.642, 12.786], [4.721, 7.36, 18.25], [6.424, 3.358, 18.373], [4.665, 0.491, 21.816], [8.157, 1.753, 23.394], [5.777, 9.367, 15.477], [1.233, 5.773, 19.608], [2.975, 3.207, 17.82], [6.403, 2.904, 23.823], [1.161, 4.199, 18.281], [0.592, 1.144, 15.96], [9.903, 4.338, 22.292], [9.901, 9.867, 20.101], [4.664, 5.741, 21.81], [9.91, 0.462, 23.769], [1.154, 0.496, 21.811], [4.659, 7.0, 23.392], [7.625, 8.057, 16.828], [6.376, 4.658, 20.106], [9.913, 8.154, 23.821], [8.16, 8.469, 22.008], [4.662, 8.468, 22.003], [6.898, 7.238, 19.523], [9.955, 4.551, 20.16], [4.658, 1.753, 23.394], [2.818, 1.854, 19.445], [4.612, 5.86, 19.662], [6.128, 6.475, 15.142], [6.33, 8.734, 18.327], [0.518, 1.278, 13.924], [1.155, 1.754, 23.393], [6.938, 1.192, 15.296], [1.154, 3.22, 22.002], [1.156, 7.004, 23.388], [1.839, 6.865, 17.597], [6.287, 1.94, 19.915], [8.105, 0.781, 19.736], [6.414, 0.463, 23.766], [4.657, 3.215, 22.0], [2.906, 5.711, 23.754], [9.91, 9.59, 22.295], [8.153, 5.746, 21.811], [2.906, 4.334, 22.289], [8.155, 3.219, 22.004], [1.149, 5.744, 21.808], [8.183, 4.686, 18.213], [6.298, 9.867, 20.129], [9.767, 2.649, 16.142], [8.366, 5.949, 19.775], [2.825, 7.122, 19.965], [2.907, 8.151, 23.82], [2.938, 9.855, 20.162], [4.6, 0.806, 19.615], [2.976, 4.626, 20.127], [6.408, 5.711, 23.768], [10.065, 7.07, 19.67], [6.407, 8.153, 23.825], [3.02, 8.5, 18.536], [6.413, 9.586, 22.297], [8.165, 0.496, 21.813], [1.078, 0.576, 19.668], [9.845, 3.155, 18.446], [6.406, 4.338, 22.294], [8.669, 0.309, 13.494], [9.905, 2.905, 23.821], [2.907, 0.462, 23.762], [8.159, 7.001, 23.396], [2.906, 2.902, 23.82], [4.659, 4.54, 18.113], [4.855, 2.045, 17.778], [1.159, 8.47, 21.998], [9.904, 5.712, 23.764], [2.91, 9.586, 22.295], [3.223, 9.71, 15.182], [3.466, 6.932, 15.506], [4.473, 8.308, 14.163], [2.757, 4.64, 16.238], [1.008, 6.256, 14.991], [9.907, 9.974, 16.065], [4.494, 2.856, 14.703], [8.036, 5.991, 16.118], [4.568, 9.909, 18.103], [9.86, 1.91, 20.054], [9.257, 4.896, 14.437], [4.499, 0.874, 15.523], [8.017, 9.956, 18.258], [9.833, 8.611, 17.895], [4.809, 0.825, 10.317], [3.653, 2.915, 9.413], [4.898, 4.802, 14.958], [7.903, 9.356, 14.846], [8.07, 2.146, 18.192], [4.656, 8.845, 11.478], [6.668, 8.45, 13.016], [0.55, 1.561, 17.981], [2.599, 10.488, 11.234], [8.079, 2.725, 14.696]]}, "structure_after_r2SCAN": {"cell_angstrom": [10.5, 10.5, 29.0], "elements": "O O Si O O O O Si Si O O Si O O O Si O O Si Si Si O O Si O O O Si O O Si Si O O O O O Si Si O O O Si Si O O Si O O Si O O O O O O O O O Si O Si Si O O O O Si Si O O Si O Hf O Hf O Hf Hf O O Hf Hf O O O O Hf O O O O O O O Hf O Hf O Hf O Hf O O Hf O O Hf O O O Hf O Hf O O O O O Hf O O O Hf O O O O Hf Hf O Hf Hf Hf O O O Hf O O O O O Hf O O Ce O O O O Ce O O O Ce O Ce O Ce Ce Ce O O O O O Ce", "tags": "011101000101001110010010000011001100010010101110111010100001101011110111112211121121222211222112111112122111222222221111121112121221121222211222111111111111111111111111", "positions_angstrom": [[2.293, 9.936, 7.151], [8.057, 0.903, 9.396], [6.356, 8.692, 11.397], [2.485, 5.283, 11.142], [10.026, 10.475, 7.356], [0.153, 9.662, 11.958], [7.614, 9.796, 6.047], [3.198, 8.731, 6.556], [0.568, 2.601, 8.624], [2.494, 1.62, 16.158], [9.346, 1.275, 5.259], [1.38, 9.329, 10.967], [1.461, 1.271, 8.632], [9.196, 4.045, 5.391], [6.698, 3.754, 15.928], [6.267, 6.306, 9.752], [4.325, 5.936, 12.931], [6.15, 9.936, 8.203], [1.002, 10.329, 8.05], [10.118, 6.028, 13.855], [3.392, 6.002, 7.433], [3.493, 7.612, 7.709], [0.18, 5.946, 12.322], [0.441, 7.893, 5.756], [5.853, 1.203, 6.241], [0.282, 7.858, 7.398], [1.754, 5.787, 7.499], [6.083, 5.442, 6.698], [7.018, 5.07, 10.492], [6.806, 10.134, 10.882], [0.398, 6.431, 8.208], [9.341, 2.633, 6.18], [6.621, 4.068, 13.127], [4.833, 3.918, 11.191], [2.081, 8.043, 5.484], [0.166, 2.857, 7.082], [4.703, 9.292, 6.075], [4.066, 5.455, 11.46], [6.062, 10.117, 6.586], [10.09, 9.16, 5.175], [4.738, 6.342, 10.296], [6.029, 2.026, 8.702], [2.078, 5.934, 15.911], [9.2, 10.286, 5.951], [0.924, 9.43, 9.409], [1.717, 3.549, 9.249], [4.192, 10.361, 11.54], [9.614, 5.577, 7.612], [9.916, 1.562, 11.378], [6.558, 3.935, 11.558], [9.688, 2.911, 9.392], [6.267, 6.156, 8.141], [9.619, 6.32, 17.102], [4.55, 5.86, 6.232], [7.507, 2.678, 11.155], [10.116, 6.56, 5.244], [7.469, 5.895, 5.925], [5.995, 3.833, 6.702], [8.076, 2.392, 7.16], [6.426, 0.476, 9.499], [1.258, 9.355, 17.888], [9.087, 5.544, 6.036], [8.756, 1.986, 10.342], [3.85, 4.76, 8.402], [4.594, 0.249, 13.017], [1.866, 7.822, 11.344], [6.944, 7.655, 10.287], [1.229, 6.338, 11.191], [6.465, 2.39, 7.184], [9.129, 7.269, 14.16], [0.417, 6.374, 9.783], [10.236, 0.587, 12.631], [4.783, 7.232, 18.121], [6.367, 3.2, 18.08], [4.584, 0.285, 21.459], [8.076, 1.547, 23.038], [5.802, 9.17, 15.586], [1.132, 5.589, 19.271], [2.885, 3.039, 17.61], [6.322, 2.698, 23.467], [1.059, 3.984, 17.948], [0.597, 0.961, 15.669], [9.822, 4.133, 21.936], [9.777, 9.675, 19.738], [4.583, 5.535, 21.454], [9.828, 0.256, 23.412], [1.072, 0.29, 21.455], [4.578, 6.794, 23.035], [7.804, 7.976, 16.34], [6.301, 4.62, 19.725], [9.831, 7.948, 23.465], [8.079, 8.263, 21.652], [4.58, 8.262, 21.647], [7.372, 7.278, 18.712], [9.892, 4.353, 19.802], [4.576, 1.547, 23.038], [2.728, 1.63, 19.157], [4.459, 5.638, 19.341], [6.012, 6.378, 15.094], [6.277, 8.678, 17.724], [0.839, 1.131, 13.644], [1.073, 1.548, 23.037], [6.885, 0.956, 15.071], [1.072, 3.014, 21.646], [1.075, 6.798, 23.032], [1.778, 6.615, 17.383], [6.226, 1.801, 19.634], [8.002, 0.6, 19.38], [6.332, 0.257, 23.41], [4.575, 3.009, 21.643], [2.825, 5.505, 23.398], [9.828, 9.385, 21.939], [8.071, 5.54, 21.455], [2.824, 4.128, 21.933], [8.073, 3.013, 21.648], [1.067, 5.538, 21.452], [8.12, 4.444, 17.901], [6.22, 9.685, 19.691], [9.745, 2.438, 15.785], [8.355, 5.777, 19.41], [2.758, 6.902, 19.679], [2.826, 7.945, 23.464], [2.878, 9.647, 19.836], [4.55, 0.61, 19.3], [2.885, 4.361, 19.728], [6.326, 5.505, 23.411], [10.079, 6.915, 19.505], [6.326, 7.947, 23.469], [2.97, 8.311, 18.258], [6.331, 9.38, 21.941], [8.084, 0.29, 21.457], [1.018, 0.367, 19.336], [9.764, 2.952, 18.126], [6.324, 4.132, 21.938], [8.811, 0.52, 13.401], [9.823, 2.699, 23.465], [2.826, 0.256, 23.406], [8.077, 6.795, 23.039], [2.824, 2.697, 23.463], [4.568, 4.39, 17.714], [4.794, 1.886, 17.52], [1.078, 8.265, 21.641], [9.822, 5.506, 23.408], [2.829, 9.381, 21.938], [3.228, 9.468, 14.97], [3.403, 6.711, 15.393], [4.548, 8.076, 14.162], [2.611, 4.399, 15.942], [0.926, 6.131, 14.808], [9.96, 9.785, 15.728], [4.456, 2.681, 14.455], [7.987, 5.84, 15.892], [4.413, 9.77, 17.748], [9.775, 1.714, 19.729], [9.214, 4.729, 14.251], [4.46, 0.729, 15.353], [7.938, 9.894, 17.791], [9.705, 8.402, 17.731], [4.778, 0.806, 10.263], [3.672, 2.902, 9.399], [4.784, 4.611, 14.91], [8.01, 9.328, 14.656], [7.977, 1.967, 17.851], [4.697, 8.795, 11.343], [6.712, 8.407, 12.929], [0.463, 1.337, 17.671], [2.591, 10.374, 11.212], [7.97, 2.558, 14.485]]}, "run_times": ["melt and quench of 2 cells with the learned potential PET-MAD, 64 runs (168 atoms): 2,114 to 5,692 s each on 4 vCPUs (AMD EPYC, Intel Xeon).", "r²SCAN relaxation, 128 runs (168 atoms): 595 to 18,327 s each on 16 vCPUs (AMD EPYC, Intel Xeon).", "HSE06 single point, 4 runs (168 atoms): 548 to 1,435 s each on 16 vCPUs (AMD EPYC, Intel Xeon)."]}